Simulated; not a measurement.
{"formula": "SrAu4Ga2Sn", "space_group": "R-3m", "property": "optical response and colour of a metal", "method": {"name": "r²SCAN", "program": "dft", "known_error": "In our tests on 21 metals, its reflectance near 633 nm missed the measured one by 4 percentage points in the median, but by 19 to 28 in copper, TiN and AuAl₂, and in an earlier test by 38 in VN."}, "notes": ["The spectrum is that of independent particles, without local fields or spin–orbit coupling. The free electrons' damping isn't calculated, but taken as 0.1 eV. The transitions between bands are smeared by 0.1 eV, and their lifetimes, which would smooth peaks and dips, are left out.", "A reflectance is a flat surface's at normal incidence, and the colour is that of its mirror reflection in daylight. They and ε are means over polarisations. The film is free-standing and has that mean ε, and the sunlight is AM1.5G. The sphere is far smaller than the wavelength, and a value for a range is a mean over photon energy.", "r²SCAN puts the filled d bands of Au too high, so any transitions from them begin too low, in a true metal by some tenths of an eV.", "The lowest plasmon is taken as the first energy at which ε₁ rises through zero with an ε₂ under 2, or under 5 if that zero is sharp. The strongest peak of energy loss can lie far higher. Over 8 eV ε₁ often grazes zero, so the plasmon can be many eV wide, and another zero could have counted. Its energy hasn't been tested against measurement."], "structure": {"cell": {"a": 4.364, "c": 31.548}, "sites": [["Sr", "3a", 0, 0, 0], ["Au", "6c", 0, 0, 0.1209], ["Au", "6c", 0, 0, 0.3998], ["Ga", "6c", 0, 0, 0.2527], ["Sn", "3b", 0, 0, 0.5]], "relaxed_in": "r²SCAN", "starting_structure": "a calculated one from the Alexandria database"}, "values": {"unscreened_plasma_energy_of_free_electrons_eV": 5.57, "least_unscreened_plasma_energy_over_polarisations_eV": 2.2, "polarisation_of_plasmon_and_onset": "across c", "lowest_plasmon_eV": 11.97, "interband_onset_eV": null, "reflectance_percent": {"450 nm": 79, "550 nm": 73, "633 nm": 73, "650 nm": 73}, "permittivity_at_633_nm": {"ε1": -16, "ε2": 27}, "interband_ε2": {"0.5 eV": 37, "0.75 eV": 28, "1 eV": 36, "1.25 eV": 48, "1.5 eV": 44, "2 eV": 26, "3 eV": 8.3, "5 eV": 3.9}, "plasmonic_quality_−ε1/ε2_at_633_nm": 0.58, "colour_CIELAB": {"L*": 89, "a*": 2, "b*": -3, "C*": 4}, "sunlight_absorbed_by_an_opaque_piece_percent": 28, "daylight_through_a_10_nm_film_percent": 17, "width_of_hyperbolic_range_eV": 0.16, "absorption_of_a_small_sphere_in_water_um2_per_um3": {"400 to 700 nm": 10, "700 to 1350 nm": 2.5}, "mean_interband_ε2_from_800_to_2500_nm": 38}, "ground_state": {"method": "r²SCAN", "program": "dft", "energy_above_hull_meV_per_atom": 92, "magnetic_order": "none"}, "notes_on_the_results": {"notes": ["The free electrons' plasma energy is 5.57 eV (6.6 across c and 2.2 along c). The plasmon is given for light polarised across c, where the crystal conducts best. With the transitions between bands, the lowest plasmon lies at 11.97 eV, where that polarisation's ε₁ rises through zero and ε₂, with the free electrons' part, is 1.2.", "Up to 8 eV, the mean ε₂ of the transitions between bands has local peaks of 49 at 1.2 eV and 5.0 at 5.4 eV. For light polarised across c, the ε₂ of the transitions between bands is already over 1 at 0.3 eV, the lowest energy that is looked at, so no onset is given. A clear window, in which it stays under 1 just above the plasmon, is looked for only where the plasmon lies under 5 eV.", "At 633 nm, by axis, ε is −28 + 23i across c and 7.6 + 35i along c. Depending on the polarisation, it reflects 80% across c and 60% along c, a contrast of 20 points.", "Between 0.5 and 5 eV, a small sphere of it in water absorbs with its most prominent peak at 4.02 eV, where its cross-section for each volume is 136 μm² per μm³ and ε is −3.7 + 3.1i. The sphere's plasmon needs ε₁ near −3.5 and a small ε₂.", "From 0.58 eV to 0.74 eV the crystal is hyperbolic: ε₁ is negative for one polarisation and positive for another, and in both larger in size than ε₂. The loss matters least at 0.65 eV, where ε is −72 + 51i across c and 23 + 16i along c. Its lower end is set by the positive ε₁, and just beyond it ε is 18 + 19i along c. Its upper end is set by the negative ε₁, and just beyond it ε is −44 + 44i across c."]}, "run_times": {"this_property": ["r²SCAN single point with independent-particle optics (8 atoms, 432 k-points, 120 bands, k·p interpolation between the k-points): 70 s on 4 vCPUs (AMD EPYC)."]}}